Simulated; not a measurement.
{"formula": "BaSrBi", "space_group": "P4/nmm", "property": "band gap", "method": {"name": "HSE06, without phonons or spin–orbit coupling", "program": "dft", "known_error": "We have no test on such magnets, and in our tests on 44 magnetic insulators of 3d metals HSE06 missed the measured gap by 0.7 eV on average."}, "notes": ["Whether the gap is direct is judged in the zone of the magnetic cell, which is twice as large as the crystal's primitive cell and folds its bands.", "Spin–orbit coupling, which is left out, may narrow or close this gap.", "In our tests on 266 insulators with bismuth, it took 0.45 eV off the gap in the median, and up to 1.7.", "HSE06 with spin–orbit coupling isn't set up here for magnets."], "caution": "The crystal's structure or ground state is in some doubt; see the notes after the results.", "values": {"band_gap_eV": 0.12, "gap_type": "indirect", "least_direct_gap_eV": 0.59, "band_gap_with_spin_orbit_eV": null, "sizes_of_the_largest_moments_within_atomic_spheres_μB": {"Sr": 0.2}}, "structure": {"origin_choice": 2, "cell": {"a": 5.136, "c": 9.525}, "sites": [["Ba", "2c", 0.25, 0.25, 0.3544], ["Sr", "2a", 0.75, 0.25, 0], ["Bi", "2c", 0.25, 0.25, 0.7406]], "relaxed_in": "r²SCAN+rVV10", "starting_structure": "a calculated one from the Alexandria database"}, "ground_state": {"method": "r²SCAN+rVV10", "program": "dft", "energy_above_hull_meV_per_atom": 45, "band_gap_eV": 0.0, "band_gap_with_spin_orbit_eV": 0.0, "magnetic_order": "antiferromagnetic"}, "notes_on_the_results": {"notes": ["The remaining notes are on the crystal's structure and ground state.", "The crystal lies 45 meV per atom above another structure of this formula, one from our own calculations in space group I4/mmm.", "DFT often gives a metal weak moments that the real one lacks, so this one's may not be real.", "The ground state's bands, in r²SCAN+rVV10, touch or overlap only slightly, and that functional can close a real gap.", "Spin–orbit coupling takes the ground state's density of states at the Fermi level from 0.04 to 0.13 per eV per atom."]}, "run_times": {"this_property": ["HSE06 single point with band energies, 3 runs (12 atoms, 36 k-points, spin-polarised): from 41 s to 48 s (both of those: bands at 7 k-points) on 32 vCPUs (AMD EPYC), summing to 2.2 min."]}}